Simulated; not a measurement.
{"formula": "SrWO4", "space_group": "I4_1/a", "property": "point defect", "of": {"defect": "F on O's site"}, "method": {"name": "r²SCAN supercell at one k-point, searched from several starting structures in PBEsol, corrected for its size, and set against HSE06's band edges", "program": "VASP 6.6.1, with our DFT code for the band edges and the permittivity, and pydefect 0.10.1 for the correction", "known_error": "Twenty donors' levels were 0.15 eV from measured ones on average, but the seven deeper than 0.1 eV were 0.4 off and the worst 1.4; formation energies were 0.5 eV off for Schottky and Frenkel pairs, nearly all in halides, and a like calculation of neutral oxygen vacancies was 0.8 eV off."}, "notes": ["Charges from +1 to −1 were calculated, in a supercell of 60 atoms whose images lie 10.5 Å apart. There, at one k-point, VASP relaxed eight defect structures with PBEsol, and then, with r²SCAN, the best at each charge that the defect held. A relaxation stops, often at its first step in the second functional, once it is predicted to gain under 4 meV more in the first or 8 meV in the second, and that gain is counted. One that runs out of steps may have up to 50 meV left. The size correction (after Kumagai and Oba) uses a static permittivity of 7.6 to 9.2 by axis.", "The remaining notes are on the crystal's structure and ground state.", "In a wide-gap oxide of Ti, V, Nb, Ta, Mo or W, the gap in r²SCAN is typically 0 to 15% below the measured edge of absorption, by our tests."], "caution": "Some of these results are doubtful; see the notes after them.", "values": {"host_band_gap_eV": 6.05, "stable_charges": [1, 0, -1], "transition_levels": [{"charges": "+1/0", "above_valence_band_eV": 4.21, "below_conduction_band_eV": 1.84}, {"charges": "0/-1", "above_valence_band_eV": 5.45, "below_conduction_band_eV": 0.6}], "formation_energy_with_fermi_level_at_valence_band_top_eV": {"+1": -2.48, "0": 1.73, "-1": 7.17}, "formation_energy_with_fermi_level_in_mid_gap_eV": 0.54, "growth_for_these_energies": {"favours_the_defect": "most", "chemical_potentials_from_elements_at_0_K_eV": {"F": -3.97, "O": -3.12}, "in_equilibrium_with": ["solid SrF₂ from the Materials Project", "solid WO₂ from the Materials Project"]}, "unpaired_electrons": {"+1": 0, "0": 1, "-1": 0}, "capture_of_a_carrier": {"charge_before": 0, "captures": "hole", "zero_phonon_line_eV": 4.21, "relaxation_energy_eV": 1.2, "mean_phonon_energy_meV": 62, "huang_rhys_factor": 19.3, "classical_barrier_to_nonradiative_capture_eV": 1.88, "emission_peak_if_radiative_eV": 3.01, "emission_width_at_300_K_eV": 0.7}}, "structure": {"origin_choice": 2, "cell": {"a": 5.431, "c": 11.936}, "sites": [["Sr", "4a", 0, 0.25, 0.125], ["W", "4b", 0, 0.25, 0.625], ["O", "16f", 0.1411, 0.015, 0.7076]], "relaxed_in": "r²SCAN", "starting_structure": "a calculated one from the Materials Project"}, "ground_state": {"method": "r²SCAN", "program": "our DFT code", "energy_above_hull_meV_per_atom": 0, "magnetic_order": "none"}, "notes_on_the_results": {"notes": ["Aligned by the mean electrostatic potential, HSE06's valence-band top lies 0.72 eV below r²SCAN's, and its conduction-band bottom 0.44 eV above r²SCAN's, whose gap is 4.89 eV with the supercell's settings. These values leave out spin–orbit coupling, which narrows the ground state's gap by 0.05 eV. Unless it is said below, a deep level stays put while those edges move, so its depth changes by that edge's shift.", "At a charge of +1, it has 1 W at 1.94 Å and 2 Sr at 2.59 Å, where O had 1 W at 1.79 Å and 2 Sr at 2.58 to 2.62 Å. At a charge of 0, with one unpaired electron and 80% of the atoms' spin on one W, it has 1 W at 2.02 Å and 2 Sr at 2.47 to 2.61 Å, where O had 1 W at 1.79 Å and 2 Sr at 2.58 to 2.62 Å, and lies 0.4 Å off the site. At a charge of −1, it has 1 W at 2.13 Å and 2 Sr at 2.40 to 2.58 Å, where O had 1 W at 1.79 Å and 1 Sr at 2.58 Å, and lies 0.9 Å off the site, and one O atom has moved 0.7 Å towards the defect's site.", "At a charge of 0 the defect can capture a hole from the valence-band top, which frees 4.21 eV. The atoms then move, by 3.6 amu^½ Å in mass-weighted distance, and give 1.20 eV to phonons, so the emission peaks at 3.01 eV. Of that relaxation, 0.33 eV is the correction for the cell's size, mostly for the ions' polarisation beyond it. The motion and its forces are only those within the cell. By the forces that set off that motion, the phonons' mean energy is 62 meV, and so the Huang–Rhys factor is 19. That makes the band 0.64 eV wide at half its height in the cold, and 0.70 eV at 300 K. The two states' parabolas cross 1.9 eV up, which is the classical barrier to capture without light. Any error in HSE06's gap passes into these energies. Stiff modes rule the phonons' mean energy, so the Huang–Rhys factor is a lower bound. The hole is taken from its band's edge, though by this method it first traps itself in this crystal, by 0.54 eV, which would lower the zero-phonon line by as much. In our tests in GaN, this method's emission peaks were 0.15 to 0.9 eV too low.", "F₂ and O₂ are taken as no richer than at 1000 K and 1 bar, and all else is at 0 K. With the Fermi level less than 2.48 eV above the valence-band top its energy is below zero, so it would form until it had pushed the Fermi level back.", "By this method, the last electron at a charge of −1 is bound hardly more deeply, if at all, than one that traps itself in the perfect crystal, which gains 0.86 eV with its self-interaction avoided. So it may belong or pass to the host, and that charge may not be stable. Only the nearest neighbours are listed, so longer bonds may be left out. In such a compound of W, HSE06's gap may be too wide as well as too narrow, and the levels' depths err with it. The edges' error also passes into the formation energies of charged states, and of those with a shallow or localised carrier."]}, "run_times": {"this_property": ["Our DFT code, r²SCAN single point (12 atoms, 75 k-points): 4 s on 4 vCPUs (AMD EPYC).", "Our DFT code, HSE06 single point with band energies (12 atoms, 32 k-points, bands at 1 k-point): 25 s on 16 vCPUs (AMD EPYC).", "Our DFT code, r²SCAN single point with band energies (12 atoms, 128 k-points, bands at 4 k-points): 10 s on 4 vCPUs (Intel Xeon).", "Our DFT code, r²SCAN DFPT Γ-point phonons, permittivity and Born charges with their ground state (12 atoms, 75 k-points): 3.2 min on 16 vCPUs (AMD EPYC).", "pydefect, finite-size charge corrections, 9 runs: 1 to 3 s each on 4 vCPUs (AMD EPYC), summing to 19 s.", "Its runs, timed or not, include those on the perfect crystal, and any on an element, but not those behind its hull of competing phases."]}}